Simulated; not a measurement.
{"formula": "Sr2Zn2Sb3", "space_group": "C2/m", "property": "spin–orbit splittings at the band edges", "method": {"name": "r²SCAN with spin–orbit coupling", "program": "dft", "known_error": "In our tests on 11 semiconductors with no atom heavier than tellurium, r²SCAN's split-off energies were typically 5% under the measured ones (in Carrier and Wei, arXiv:cond-mat/0403409), while its gaps are usually too narrow, and its spin splittings have had only one test against measurement (Sakano et al., arXiv:1205.3005)."}, "notes": ["The bands, and so the gap, were made self-consistent with spin–orbit coupling, with no atom moved.", "The crystal has an inversion, which with time reversal keeps every level twofold, so no band's spins are split.", "Coordinates of k are in the reciprocal axes of the conventional cell.", "The remaining notes are on the crystal's structure and ground state.", "The ground state's two gaps alone don't show whether spin–orbit coupling has inverted the bands."], "caution": "Some of these results are doubtful; see the notes after them.", "values": {"r²SCAN_gap_without_the_coupling_eV": 0.13, "r²SCAN_gap_with_the_coupling_eV": 0.07, "valence_top_at": "near k = (0.17, 0, 0.33)", "conduction_bottom_at": "near k = (0.68, 0, 0.02)", "valence_spin_splitting_meV": 0, "valence_spin_splitting_coefficient_α_eV_Å": 0, "conduction_spin_splitting_meV": 0, "conduction_spin_splitting_coefficient_α_eV_Å": 0}, "structure": {"cell": {"a": 17.222, "b": 4.567, "c": 12.651, "beta": 126.65}, "sites": [["Sr", "4i", 0.1003, 0, 0.4426], ["Sr", "4i", 0.2384, 0, 0.8426], ["Zn", "4i", 0.0924, 0, 0.154], ["Zn", "4i", 0.4611, 0, 0.1914], ["Sb", "4i", 0.1068, 0, 0.9535], ["Sb", "4i", 0.3453, 0, 0.6989], ["Sb", "4i", 0.4162, 0, 0.3673]], "relaxed_in": "r²SCAN+rVV10", "starting_structure": "a calculated one, made by putting other elements into a structure from the Materials Project or the Crystallography Open Database and relaxing it with the learned potential PET-OMat"}, "ground_state": {"method": "r²SCAN+rVV10", "program": "dft", "energy_above_hull_meV_per_atom": 0, "magnetic_order": "none"}, "notes_on_the_results": {"notes": ["In so narrow a gap the coupling may have inverted the bands, which this calculation doesn't check.", "Without the coupling, neither edge is a threefold level that lies clear of the other bands, so no split-off energy is given.", "The remaining notes are on the crystal's structure and ground state.", "In r²SCAN+rVV10, a gap as narrow as this crystal's is often half the real one, or less."]}, "run_times": {"this_property": ["r²SCAN single point (14 atoms, 24 k-points): 12 s on 4 vCPUs (AMD EPYC).", "r²SCAN single point (14 atoms, 108 k-points): 10 s on 16 vCPUs (AMD EPYC).", "r²SCAN single point with band energies, 4 runs (14 atoms, 81 k-points): from 9 s (bands at 10 k-points) to 25 s (bands at 116 k-points) on 16 vCPUs (AMD EPYC), summing to 58 s.", "r²SCAN+SOC single point with band energies (14 atoms, 40 k-points, with a search for the band edges over many further k-points): 30 s on 16 vCPUs (AMD EPYC).", "Together these used 27 vCPU-minutes."]}}